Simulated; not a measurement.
{"formula": "Ba2GaTaO6", "space_group": "R-3m", "property": "orbital make-up of the electronic states", "method": {"name": "r²SCAN, with Löwdin's projections of the states", "program": "our DFT code", "known_error": "In our tests on 61 crystals, our DFT code and VASP agreed within 0.05 eV on a centre and 1 point on a share nine times in ten, but another choice of orbitals often changes a share by 10 to 60% of itself, and typically moves a centre by 0.1 eV, or by 0.3 for an early metal's d and 0.7 for a metal's p."}, "notes": ["Our DFT code projects the states on free atoms' orbitals, made orthogonal by Löwdin's method, and our own script averages over energy, so counts and shares are approximate.", "A shell's centre is the mean energy of the middle 80% of its filled states, over all its element's atoms, and its marks are the means around their 10% and 90% points. Its count includes its share of the bonds, so a formally empty shell has one too.", "What a shell has below the lowest energy that is counted, as in the 2s bands of N, O and F, is left out, so its count can be short.", "Energies are from the valence-band top, and states are counted down to −12 eV, or −17 for Ba 5p and Ga 4s. A shell may have gaps between its marks, so its centre is a mean and needn't be a level. Weight in a distant band can pull a mark far out, and the centre too.", "The shares of the highest filled and the lowest empty state are means over any states that are degenerate with them. Those within 0.3 eV can differ, since a flatter band nearby can outweigh that state.", "The rest of the states lies in shells that aren't named, such as most elements' outer s, or in no orbital, as between the atoms. Most metals' empty p shells aren't projected on, so their neighbours' counts and shares take in part of that weight.", "The empty d shell of Ba is projected on for the shares, and not for the counts.", "The d shell of Ba is wide enough to take in part of the neighbours' states, so its weight in the filled states can be too high.", "These states are calculated without spin–orbit coupling, which would split Ba 5p and Ta 5d.", "The remaining notes are on the crystal's structure and ground state.", "In a wide-gap oxide of Ti, V, Nb, Ta, Mo or W, the gap in r²SCAN is typically 0 to 15% below the measured edge of absorption, by our tests."], "structure": {"cell": {"a": 5.798, "c": 28.479}, "sites": [["Ba", "6c", 0, 0, 0.1285], ["Ba", "6c", 0, 0, 0.2822], ["Ga", "6c", 0, 0, 0.4051], ["Ta", "3a", 0, 0, 0], ["Ta", "3b", 0, 0, 0.5], ["O", "18h", 0.1543, 0.8457, 0.4566], ["O", "18h", 0.1636, 0.8364, 0.0398]], "relaxed_in": "r²SCAN", "starting_structure": "a calculated one from the Alexandria database"}, "values": {"filled_shells": {"Ba 5p": {"electrons_per_atom": 5.9, "centre_eV": -10.41, "lower_mark_eV": -10.7, "upper_mark_eV": -9.2}, "Ga 4s": {"electrons_per_atom": 0.5, "centre_eV": -6.04, "lower_mark_eV": -6.5, "upper_mark_eV": -4.4}, "Ga 4p": {"electrons_per_atom": 0.8, "centre_eV": -3.67, "lower_mark_eV": -6.3, "upper_mark_eV": -1.8}, "Ta 5d": {"electrons_per_atom": 2.4, "centre_eV": -3.47, "lower_mark_eV": -5.7, "upper_mark_eV": -2.3}, "O 2p": {"electrons_per_atom": 5.1, "centre_eV": -1.92, "lower_mark_eV": -4.4, "upper_mark_eV": -0.4}}, "shares_within_0.3_eV_of_the_valence_band_top_percent": {"O 2p": 96, "Ba 5d": 2, "the rest": 2}, "shares_within_0.3_eV_of_the_conduction_band_bottom_percent": {"Ta 5d": 66, "O 2p": 15, "Ba 5d": 9, "Ga 4p": 3, "Ga 4s": 1, "the rest": 6}, "shares_of_the_highest_filled_state_percent": {"O 2p": 99, "the rest": 1}, "shares_of_the_lowest_empty_state_percent": {"Ta 5d": 64, "O 2p": 15, "Ba 5d": 9, "Ga 4p": 5, "Ga 4s": 1, "the rest": 6}}, "ground_state": {"method": "r²SCAN", "program": "our DFT code", "energy_above_hull_meV_per_atom": 42, "magnetic_order": "none"}, "notes_on_the_results": {"notes": ["The highest energy at which Ba 5p holds most of the states is −10.09 eV, and the next band begins 3.40 eV above that.", "The remaining notes are on the crystal's structure and ground state.", "The crystal lies 42 meV per atom above another structure of this formula, one from Alexandria in space group Fm-3m."]}, "run_times": {"this_property": ["Our DFT code, r²SCAN single point with density of states, 2 runs (20 atoms, 5×5×5 k-mesh, 11×11×11 k-mesh for the density of states): 26 to 29 s each on 16 vCPUs (AMD EPYC).", "Of these, the runs added for the analysis of the shells (methods run: r²SCAN) used 7.7 vCPU-minutes.", "Of these, the runs added for the analysis of the band edges (methods run: r²SCAN) used 6.9 vCPU-minutes.", "A calculation may also rest on runs that weren't added for it."]}}